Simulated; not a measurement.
{"material": "amorphous Si₈₉Al₁₁ oxide", "family": "silicate, aluminate and oxynitride glasses", "design": {"Al": 11, "Mg": 0, "Sr": 0, "La": 0, "Y": 0, "Sc": 0, "Ta": 0, "Ti": 0, "nitrogen": 0}, "nominal_atomic_percent": {"Si": 30.22, "Al": 3.73, "O": 66.04}, "method": "A learned potential (a NEP fitted to r²SCAN) cooled 16 melts of about 399 atoms from 4090 K at 7 K/ps in LAMMPS. Anions were kept from pairing in the melts, and any percentage of N in the name is of the anions. The densities and neighbours are the potential's, at 300 K, over the 16 that stayed amorphous. The mean coordination counts the anions around a cation, which lie within 2.4 Å of Al and 2.1 Å of Si. The neighbours are counted in the same way. The rest are means over small cells, which the potential quenched faster. r²SCAN in the DFT code relaxed the atoms without spin, in a cell whose volume the potential had set, and HSE06 was run on the result. A gap lies between a cell's highest filled and lowest empty levels at Γ, so tail and defect states count. The formation energy is from the elements' crystals and O₂ and N₂ molecules, with no correction. The quench is many orders of magnitude faster than any real melt's, and the glass has no hydrogen or pores, so a deposited film may be denser or lighter. This composition may crystallise or unmix when it is really melted.", "check_against_measurements": {"summary": "This method's density was compared with 56 measurements on bulk silicate, aluminate and oxynitride glasses, of which 23 were new after the potential's last refit. It was 4% low on average and 11% low at worst, in the only glass with Ta, and a change between two glasses was off by 3.7% (root mean square). Only one glass had Ti, and every one with nitrogen also had Mg, Sr, Sc, Y or La. The number density is the same quantity over the known mean mass, so it has the same errors. No deposited film was compared, and nor was any gap, formation energy or coordination number.", "properties": {"density": {"bar": "met", "least_change_taken_as_resolved": "8%"}, "number density": {"bar": "met", "least_change_taken_as_resolved": "8%"}}}, "density_g_per_cm3": {"mean": 2.22, "standard_error": 0.01}, "atoms_per_nm3": {"mean": 66.635, "standard_error": 0.307}, "mean_coordination": {"mean": 3.997, "standard_error": 0.003}, "formation_energy_ev_per_atom": {"mean": -2.918, "standard_error": 0.007}, "r2scan_gap_ev": {"mean": 5.339, "standard_error": 0.107}, "hse06_gap_ev": {"mean": 6.454, "standard_error": 0.108}, "each_glass_density_g_per_cm3": [2.256, 2.261, 2.213, 2.224, 2.141, 2.28, 2.222, 2.249, 2.14, 2.231, 2.182, 2.236, 2.264, 2.198, 2.197, 2.224], "neighbours": {"Al": {"O": {"number": 3.979, "distance_angstrom": 1.783}}, "Si": {"O": {"number": 3.999, "distance_angstrom": 1.625}}}, "small_cells": {"asked": 6, "relaxed": 6, "with_hse06": 6, "whose_relaxation_ended_early": 0, "with_crystalline_order": 0}, "run_times": ["a learned potential's quench at 7 K/ps in LAMMPS, 4 melts to a run, 4 runs (398 to 400 atoms): 3,912 to 3,989 s each on 4 vCPUs (AMD EPYC).", "a learned potential's quench of 6 small cells in LAMMPS (80 atoms): 227 s on 4 vCPUs (AMD EPYC).", "r²SCAN relaxation, 6 runs (80 to 82 atoms): 12 to 75 s each on 16 vCPUs (AMD EPYC).", "r²SCAN single point, 6 runs (80 to 82 atoms): 7 to 20 s each on 16 vCPUs (AMD EPYC, Intel Xeon).", "HSE06 single point, 6 runs (80 to 82 atoms): 15 to 40 s each on 16 vCPUs (AMD EPYC, Intel Xeon)."]}